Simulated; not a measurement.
{"formula": "RuRhPt2", "space_group": "I-4m2", "property": "electric field gradients and quadrupole couplings", "method": {"name": "r²SCAN", "program": "dft", "known_error": "These runs use's own PAW data, which differ from the ground state's."}, "notes": ["The gradients are for atoms at rest. Vzz is the tensor's principal value of largest size. A coupling is the size of eQVzz/h, for the isotope's tabulated quadrupole moment Q (Stone, IAEA, INDC(NDS)-0833, 2021). A site's number counts its element's sites in the structure's order.", "Spin–orbit coupling is left out, which can move the gradients at and beside Pt. In our tests it moved some heavy elements' by next to nothing, and Bi's in Bi₂Se₃ by over half."], "caution": "Some of these results are doubtful; see the notes after them.", "structure": {"cell": {"a": 3.851, "c": 7.771}, "sites": [["Ru", "2a", 0, 0, 0], ["Rh", "2c", 0, 0.5, 0.25], ["Pt", "2b", 0, 0, 0.5], ["Pt", "2d", 0, 0.5, 0.75]], "relaxed_in": "r²SCAN", "starting_structure": "a calculated one from the Alexandria database"}, "values": {"sites": {"Ru": {"Vzz_1e21_V_per_m2": 0.82, "asymmetry": 0.0, "isotope": "101Ru", "quadrupole_coupling_size_MHz": 9.11, "highest_NQR_line_MHz": 2.73}, "Rh": {"Vzz_1e21_V_per_m2": -0.21, "asymmetry": 0.0}, "Pt1": {"Vzz_1e21_V_per_m2": -1.86, "asymmetry": 0.0, "Vzz_axis": "along c"}, "Pt2": {"Vzz_1e21_V_per_m2": -1.32, "asymmetry": 0.0, "Vzz_axis": "along c"}}}, "ground_state": {"method": "r²SCAN", "program": "dft", "energy_above_hull_meV_per_atom": 26, "magnetic_order": "none"}, "notes_on_the_results": {"notes": ["By Löwdin's projections in the DFT code, Pt1's d orbitals hold 8.87 electrons, and dxy + dx²−y² − (dxz + dyz)/2 − dz² is −0.04, with z along the axis of Vzz; Pt2's d orbitals hold 8.83 electrons, and dxy + dx²−y² − (dxz + dyz)/2 − dz² is 0.00, with z along the axis of Vzz. These counts move charge from anions to cations, so they compare only between sites with like neighbours, and to about 0.03 electron. A positive imbalance makes Vzz more positive, but uneven p orbitals, which aren't counted, often outweigh it.", "The gradient at Pt1 and Pt2 is what is left of large parts that cancel.", "At Ru and Rh, a coarser mesh of k-points may change the gradient by up to a quarter, or by 0.04 × 10²¹ V/m² where it is small.", "We haven't compared a gradient at Pt1 and Pt2 with measurement, so the known error doesn't cover it."]}, "run_times": {"this_property": ["r²SCAN single point with electric field gradients (4 atoms, 18,000 k-points): 98 s on 4 vCPUs (Intel Xeon).", "r²SCAN single point with electric field gradients on a coarser k-mesh as a check (4 atoms, 6,615 k-points): 70 s on 4 vCPUs (Intel Xeon).", "r²SCAN single point (4 atoms, 3,456 k-points): 28 s on 4 vCPUs (Intel Xeon).", "Together these used 13 vCPU-minutes."]}}